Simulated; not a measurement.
{"material": "amorphous Pr₀.₆Al₀.₄O₁.₅ on GaN", "family": "amorphous insulators on GaN and silicon carbide", "design": {"channel": "GaN", "host": "Pr", "guest": "Al", "share": 0.4, "nitrogen": 0}, "what": "one periodic stack of amorphous Pr₀.₆Al₀.₄O₁.₅ and GaN(0001), with two interfaces", "formula": "Al17Ga120Pr25H18N120O72", "method": "Quenched from the melt with the learned potential PET-MAD, and partly relaxed in r²SCAN (our DFT code) with the channel's inner planes held. The barriers use this stack's line-up, HSE06 edges for the channel, and dielectric-dependent PBE0 edges for the vibrating glass. The channel is two mirrored halves, whose backs are capped with hydrogen and face each other across a gap.", "check_against_measurements": {"summary": "Barriers for holes were compared with 18 photoemission values from three groups, mostly of simple oxides on GaN. A change of insulator within one group's values was 0.63 eV off, against 1.03 eV for predicting no change, but among the metal oxides alone it was hardly better than predicting no change. Barriers for electrons failed the same check (1.6 eV off, no better than no change), and oxynitrides, the interface's own dipole and the other properties are unchecked.", "properties": {"barrier for holes": {"bar": "missed, with an error in a change of 0.63 eV, where 0.5 was allowed and predicting no change gives 1.03", "least_change_taken_as_resolved": "0.65 eV"}}, "failed": {"barrier for electrons": "an error in a change of 1.63 eV, against a bar of 0.50 and 1.60 for predicting no change"}}, "known_limit": "Against 12 measured cases on GaN and SiC, ten of this method's conduction edges were within about 0.8 eV, as often high as low. MgO's was about 3 eV too low, and that of an oxide of Al and Ti 1.5 eV too high. So a change in the barrier for electrons between insulators was no better than predicting none. Where our DFT code holds a lanthanide's 4f shell in the core, it uses pslibrary's PAW files with an added f projector. That projector was set by agreement with VASP, so a repeat in VASP isn't wholly independent.", "caveats": ["The learned potential treated Pr as La. DFT has Pr with its 4f shell in the core, so the edges leave out any 4f levels.", "By our own rule, a cell is partly crystallised if its cations' strongest Bragg peak is over half a perfect crystal's. Glassy ones have 0.15 to 0.4 of it, and some lie between.", "The hybrid's gaps of these glasses can miss those of real films by about 2 eV either way. Silica's is 9.9 eV against a measured 8.9 (Afanas'ev and Stesmans, 2000), and MgO's barriers on GaN are 2.3 eV for holes and 0.1 for electrons, against a measured 1.2 and 2.8 (Supardan and colleagues, 2019)."], "quench_ps": 13.8, "partly_crystallised": false, "strongest_bragg_peak_of_the_cations": 0.211, "barriers_ev": {"electrons": 1.49, "holes": 1.106}, "r2scan_gap_at_one_k_point_ev": 2.254, "largest_force_left_ev_angstrom": 0.559, "structure_from_learned_potential": {"lattice_angstrom": [[9.567, 5.524, 0.0], [-9.567, 5.524, 0.0], [0.0, 0.0, 46.516]], "sites_fractional": [["Ga", 0.9978, 0.5053, 0.6057], ["Ga", 0.1649, 0.8366, 0.6013], ["Ga", 0.9971, 0.0033, 0.6009], ["Ga", 0.1614, 0.3327, 0.6035], ["Ga", 0.328, 0.669, 0.5991], ["Ga", 0.3319, 0.1684, 0.6022], ["Ga", 0.492, 0.4996, 0.6041], ["Ga", 0.6624, 0.8352, 0.5985], ["Ga", 0.5032, 0.0044, 0.5998], ["Ga", 0.6668, 0.343, 0.6067], ["Ga", 0.8305, 0.6701, 0.602], ["Ga", 0.8268, 0.1667, 0.6052], ["N", 0.1601, 0.6675, 0.5887], ["N", 0.3332, 0.003, 0.5881], ["N", 0.1655, 0.1688, 0.5892], ["N", 0.3281, 0.4986, 0.589], ["N", 0.4975, 0.8358, 0.5869], ["N", 0.498, 0.3378, 0.5906], ["N", 0.6589, 0.6632, 0.5891], ["N", 0.8294, 0.0038, 0.5884], ["N", 0.6675, 0.177, 0.5899], ["N", 0.8331, 0.5043, 0.5902], ["N", 0.9982, 0.8361, 0.5885], ["N", 0.9953, 0.3355, 0.5912], ["Ga", 0.1644, 0.666, 0.5469], ["Ga", 0.3332, 0.0004, 0.5466], ["Ga", 0.167, 0.1673, 0.5471], ["Ga", 0.3329, 0.4988, 0.547], ["Ga", 0.4996, 0.8339, 0.5456], ["Ga", 0.5008, 0.3342, 0.5479], ["Ga", 0.6654, 0.665, 0.5469], ["Ga", 0.8334, 0.0018, 0.5466], ["Ga", 0.6681, 0.1694, 0.5478], ["Ga", 0.8334, 0.4998, 0.5481], ["Ga", 0.9998, 0.8335, 0.5468], ["Ga", 0.9991, 0.3338, 0.5484], ["N", 0.0, 0.5, 0.5336], ["N", 0.1667, 0.8333, 0.5336], ["N", 0.0, 0.0, 0.5336], ["N", 0.1667, 0.3333, 0.5336], ["N", 0.3333, 0.6667, 0.5336], ["N", 0.3333, 0.1667, 0.5336], ["N", 0.5, 0.5, 0.5336], ["N", 0.6667, 0.8333, 0.5336], ["N", 0.5, 0.0, 0.5336], ["N", 0.6667, 0.3333, 0.5336], ["N", 0.8333, 0.6667, 0.5336], ["N", 0.8333, 0.1667, 0.5336], ["Ga", 0.0, 0.5, 0.4915], ["Ga", 0.1667, 0.8333, 0.4915], ["Ga", 0.0, 0.0, 0.4915], ["Ga", 0.1667, 0.3333, 0.4915], ["Ga", 0.3333, 0.6667, 0.4915], ["Ga", 0.3333, 0.1667, 0.4915], ["Ga", 0.5, 0.5, 0.4915], ["Ga", 0.6667, 0.8333, 0.4915], ["Ga", 0.5, 0.0, 0.4915], ["Ga", 0.6667, 0.3333, 0.4915], ["Ga", 0.8333, 0.6667, 0.4915], ["Ga", 0.8333, 0.1667, 0.4915], ["N", 0.1667, 0.6667, 0.4778], ["N", 0.3333, 1.0, 0.4778], ["N", 0.1667, 0.1667, 0.4778], ["N", 0.3333, 0.5, 0.4778], ["N", 0.5, 0.8333, 0.4778], ["N", 0.5, 0.3333, 0.4778], ["N", 0.6667, 0.6667, 0.4778], ["N", 0.8333, 1.0, 0.4778], ["N", 0.6667, 0.1667, 0.4778], ["N", 0.8333, 0.5, 0.4778], ["N", 0.0, 0.8333, 0.4778], ["N", 1.0, 0.3333, 0.4778], ["Ga", 0.1667, 0.6667, 0.4357], ["Ga", 0.3333, 1.0, 0.4357], ["Ga", 0.1667, 0.1667, 0.4357], ["Ga", 0.3333, 0.5, 0.4357], ["Ga", 0.5, 0.8333, 0.4357], ["Ga", 0.5, 0.3333, 0.4357], ["Ga", 0.6667, 0.6667, 0.4357], ["Ga", 0.8333, 1.0, 0.4357], ["Ga", 0.6667, 0.1667, 0.4357], ["Ga", 0.8333, 0.5, 0.4357], ["Ga", 0.0, 0.8333, 0.4357], ["Ga", 1.0, 0.3333, 0.4357], ["N", 0.0, 0.5, 0.4219], ["N", 0.1667, 0.8333, 0.4219], ["N", 0.0, 0.0, 0.4219], ["N", 0.1667, 0.3333, 0.4219], ["N", 0.3333, 0.6667, 0.4219], ["N", 0.3333, 0.1667, 0.4219], ["N", 0.5, 0.5, 0.4219], ["N", 0.6667, 0.8333, 0.4219], ["N", 0.5, 0.0, 0.4219], ["N", 0.6667, 0.3333, 0.4219], ["N", 0.8333, 0.6667, 0.4219], ["N", 0.8333, 0.1667, 0.4219], ["Ga", 0.0, 0.5, 0.3798], ["Ga", 0.1667, 0.8333, 0.3798], ["Ga", 0.0, 0.0, 0.3798], ["Ga", 0.1667, 0.3333, 0.3798], ["Ga", 0.3333, 0.6667, 0.3798], ["Ga", 0.3333, 0.1667, 0.3798], ["Ga", 0.5, 0.5, 0.3798], ["Ga", 0.6667, 0.8333, 0.3798], ["Ga", 0.5, 0.0, 0.3798], ["Ga", 0.6667, 0.3333, 0.3798], ["Ga", 0.8333, 0.6667, 0.3798], ["Ga", 0.8333, 0.1667, 0.3798], ["N", 0.1667, 0.6667, 0.3661], ["N", 0.3333, 1.0, 0.3661], ["N", 0.1667, 0.1667, 0.3661], ["N", 0.3333, 0.5, 0.3661], ["N", 0.5, 0.8333, 0.3661], ["N", 0.5, 0.3333, 0.3661], ["N", 0.6667, 0.6667, 0.3661], ["N", 0.8333, 1.0, 0.3661], ["N", 0.6667, 0.1667, 0.3661], ["N", 0.8333, 0.5, 0.3661], ["N", 0.0, 0.8333, 0.3661], ["N", 1.0, 0.3333, 0.3661], ["H", 0.3333, 1.0, 0.3442], ["H", 0.1667, 0.1667, 0.3442], ["H", 0.3333, 0.5, 0.3442], ["H", 0.5, 0.8333, 0.3442], ["H", 0.6667, 0.6667, 0.3442], ["H", 0.6667, 0.1667, 0.3442], ["H", 0.8333, 0.5, 0.3442], ["H", 0.0, 0.8333, 0.3442], ["H", 1.0, 0.3333, 0.3442], ["Ga", 0.9999, 0.4933, 0.9987], ["Ga", 0.169, 0.8317, 0.0018], ["Ga", 0.0049, 0.9974, 0.9998], ["Ga", 0.1731, 0.332, 0.9978], ["Ga", 0.3359, 0.6651, 0.0003], ["Ga", 0.3387, 0.1627, 0.0005], ["Ga", 0.5064, 0.4962, 0.9979], ["Ga", 0.6696, 0.8285, 0.0015], ["Ga", 0.5034, 0.9976, 0.0025], ["Ga", 0.6688, 0.3308, 0.0086], ["Ga", 0.8329, 0.664, 0.9989], ["Ga", 0.8341, 0.1581, 0.0001], ["N", 0.1662, 0.6609, 0.0133], ["N", 0.3373, 0.9979, 0.0153], ["N", 0.1728, 0.1661, 0.0131], ["N", 0.3386, 0.4986, 0.0125], ["N", 0.5026, 0.8312, 0.0147], ["N", 0.5013, 0.3301, 0.0146], ["N", 0.6668, 0.661, 0.0142], ["N", 0.8368, 0.9945, 0.0144], ["N", 0.6693, 0.1638, 0.0148], ["N", 0.8366, 0.4984, 0.0137], ["N", 0.0006, 0.8286, 0.0139], ["N", 0.0031, 0.3287, 0.0127], ["Ga", 0.1668, 0.6657, 0.0556], ["Ga", 0.3335, 1.0, 0.0566], ["Ga", 0.167, 0.1669, 0.0553], ["Ga", 0.334, 0.4995, 0.055], ["Ga", 0.5002, 0.8323, 0.0564], ["Ga", 0.4981, 0.3334, 0.0568], ["Ga", 0.6664, 0.6655, 0.0557], ["Ga", 0.8341, 0.9991, 0.056], ["Ga", 0.6673, 0.1647, 0.0573], ["Ga", 0.8363, 0.5026, 0.0565], ["Ga", 0.9997, 0.8331, 0.0557], ["Ga", 0.0011, 0.333, 0.055], ["N", 0.0, 0.5, 0.0696], ["N", 0.1667, 0.8333, 0.0696], ["N", 0.0, 0.0, 0.0696], ["N", 0.1667, 0.3333, 0.0696], ["N", 0.3333, 0.6667, 0.0696], ["N", 0.3333, 0.1667, 0.0696], ["N", 0.5, 0.5, 0.0696], ["N", 0.6667, 0.8333, 0.0696], ["N", 0.5, 0.0, 0.0696], ["N", 0.6667, 0.3333, 0.0696], ["N", 0.8333, 0.6667, 0.0696], ["N", 0.8333, 0.1667, 0.0696], ["Ga", 0.0, 0.5, 0.1117], ["Ga", 0.1667, 0.8333, 0.1117], ["Ga", 0.0, 0.0, 0.1117], ["Ga", 0.1667, 0.3333, 0.1117], ["Ga", 0.3333, 0.6667, 0.1117], ["Ga", 0.3333, 0.1667, 0.1117], ["Ga", 0.5, 0.5, 0.1117], ["Ga", 0.6667, 0.8333, 0.1117], ["Ga", 0.5, 0.0, 0.1117], ["Ga", 0.6667, 0.3333, 0.1117], ["Ga", 0.8333, 0.6667, 0.1117], ["Ga", 0.8333, 0.1667, 0.1117], ["N", 0.1667, 0.6667, 0.1254], ["N", 0.3333, 1.0, 0.1254], ["N", 0.1667, 0.1667, 0.1254], ["N", 0.3333, 0.5, 0.1254], ["N", 0.5, 0.8333, 0.1254], ["N", 0.5, 0.3333, 0.1254], ["N", 0.6667, 0.6667, 0.1254], ["N", 0.8333, 1.0, 0.1254], ["N", 0.6667, 0.1667, 0.1254], ["N", 0.8333, 0.5, 0.1254], ["N", 0.0, 0.8333, 0.1254], ["N", 1.0, 0.3333, 0.1254], ["Ga", 0.1667, 0.6667, 0.1675], ["Ga", 0.3333, 1.0, 0.1675], ["Ga", 0.1667, 0.1667, 0.1675], ["Ga", 0.3333, 0.5, 0.1675], ["Ga", 0.5, 0.8333, 0.1675], ["Ga", 0.5, 0.3333, 0.1675], ["Ga", 0.6667, 0.6667, 0.1675], ["Ga", 0.8333, 1.0, 0.1675], ["Ga", 0.6667, 0.1667, 0.1675], ["Ga", 0.8333, 0.5, 0.1675], ["Ga", 0.0, 0.8333, 0.1675], ["Ga", 1.0, 0.3333, 0.1675], ["N", 0.0, 0.5, 0.1813], ["N", 0.1667, 0.8333, 0.1813], ["N", 0.0, 0.0, 0.1813], ["N", 0.1667, 0.3333, 0.1813], ["N", 0.3333, 0.6667, 0.1813], ["N", 0.3333, 0.1667, 0.1813], ["N", 0.5, 0.5, 0.1813], ["N", 0.6667, 0.8333, 0.1813], ["N", 0.5, 0.0, 0.1813], ["N", 0.6667, 0.3333, 0.1813], ["N", 0.8333, 0.6667, 0.1813], ["N", 0.8333, 0.1667, 0.1813], ["Ga", 0.0, 0.5, 0.2233], ["Ga", 0.1667, 0.8333, 0.2233], ["Ga", 0.0, 0.0, 0.2233], ["Ga", 0.1667, 0.3333, 0.2233], ["Ga", 0.3333, 0.6667, 0.2233], ["Ga", 0.3333, 0.1667, 0.2233], ["Ga", 0.5, 0.5, 0.2233], ["Ga", 0.6667, 0.8333, 0.2233], ["Ga", 0.5, 0.0, 0.2233], ["Ga", 0.6667, 0.3333, 0.2233], ["Ga", 0.8333, 0.6667, 0.2233], ["Ga", 0.8333, 0.1667, 0.2233], ["N", 0.1667, 0.6667, 0.2371], ["N", 0.3333, 1.0, 0.2371], ["N", 0.1667, 0.1667, 0.2371], ["N", 0.3333, 0.5, 0.2371], ["N", 0.5, 0.8333, 0.2371], ["N", 0.5, 0.3333, 0.2371], ["N", 0.6667, 0.6667, 0.2371], ["N", 0.8333, 1.0, 0.2371], ["N", 0.6667, 0.1667, 0.2371], ["N", 0.8333, 0.5, 0.2371], ["N", 0.0, 0.8333, 0.2371], ["N", 1.0, 0.3333, 0.2371], ["H", 0.3333, 1.0, 0.259], ["H", 0.1667, 0.1667, 0.259], ["H", 0.3333, 0.5, 0.259], ["H", 0.5, 0.8333, 0.259], ["H", 0.6667, 0.6667, 0.259], ["H", 0.6667, 0.1667, 0.259], ["H", 0.8333, 0.5, 0.259], ["H", 0.0, 0.8333, 0.259], ["H", 1.0, 0.3333, 0.259], ["O", 0.4983, 0.9845, 0.9614], ["O", 0.8453, 0.7665, 0.7655], ["Pr", 0.7371, 0.4734, 0.922], ["Al", 0.4886, 0.6884, 0.6532], ["O", 0.0682, 0.7893, 0.6955], ["O", 0.9691, 0.7132, 0.9147], ["Pr", 0.7671, 0.2924, 0.7409], ["Pr", 0.4081, 0.7677, 0.8673], ["Pr", 0.4258, 0.5523, 0.8078], ["Al", 0.768, 0.509, 0.8364], ["Al", 0.6702, 0.5727, 0.7466], ["O", 0.1367, 0.8145, 0.8633], ["Pr", 0.8564, 0.5991, 0.6804], ["O", 0.3596, 0.0066, 0.6887], ["O", 0.7472, 0.4882, 0.7636], ["O", 0.6288, 0.6057, 0.9003], ["O", 0.9686, 0.0794, 0.9073], ["O", 0.5223, 0.5659, 0.7594], ["O", 0.8196, 0.3192, 0.9051], ["O", 0.8692, 0.8141, 0.8748], ["O", 0.8147, 0.6556, 0.9604], ["Pr", 0.4174, 0.5453, 0.9291], ["O", 0.5599, 0.2908, 0.8943], ["O", 0.8483, 0.5491, 0.8701], ["Al", 0.2807, 0.979, 0.8758], ["Al", 0.0679, 0.5649, 0.7408], ["Al", 0.6883, 0.6947, 0.8667], ["O", 0.507, 0.8083, 0.9122], ["O", 0.2374, 0.6902, 0.7291], ["O", 0.6704, 0.388, 0.6448], ["O", 0.0954, 0.0326, 0.7269], ["O", 0.341, 0.1522, 0.6421], ["O", 0.3643, 0.1472, 0.9612], ["Pr", 0.4719, 0.1681, 0.7993], ["Pr", 0.1808, 0.7759, 0.8123], ["Al", 0.8168, 0.8511, 0.6525], ["O", 0.157, 0.3197, 0.6431], ["O", 0.3422, 0.6804, 0.6379], ["O", 0.2072, 0.5706, 0.8934], ["Pr", 0.841, 0.9637, 0.7333], ["Pr", 0.5154, 0.3019, 0.6816], ["Al", 0.2142, 0.4388, 0.8734], ["O", 0.861, 0.1555, 0.711], ["O", 0.4584, 0.5126, 0.6479], ["O", 0.9117, 0.6167, 0.8137], ["O", 0.6688, 0.3258, 0.832], ["O", 0.66, 0.1361, 0.7771], ["O", 0.3854, 0.5337, 0.8588], ["Pr", 0.9612, 0.2749, 0.9328], ["Pr", 0.4369, 0.3431, 0.8636], ["O", 0.3842, 0.9194, 0.7789], ["O", 0.2585, 0.3484, 0.8995], ["Pr", 0.0048, 0.07, 0.8606], ["O", 0.839, 0.8676, 0.6892], ["O", 0.1871, 0.3355, 0.9581], ["O", 0.2294, 0.1044, 0.8752], ["O", 0.5861, 0.9075, 0.737], ["Pr", 0.6781, 0.1929, 0.8699], ["Pr", 0.2343, 0.9197, 0.74], ["O", 0.5132, 0.4665, 0.9593], ["Al", 0.516, 0.8442, 0.9485], ["O", 0.5008, 0.0034, 0.6396], ["O", 0.0531, 0.6886, 0.7626], ["O", 0.8277, 0.7063, 0.6407], ["Pr", 0.0041, 0.2924, 0.8015], ["Pr", 0.6329, 0.0217, 0.6813], ["Al", 0.9646, 0.7245, 0.8776], ["O", 0.3922, 0.1717, 0.7521], ["O", 0.2982, 0.6687, 0.8223], ["O", 0.017, 0.0005, 0.9606], ["O", 0.9688, 0.4941, 0.7087], ["Pr", 0.1987, 0.1564, 0.9301], ["Pr", 0.4247, 0.6609, 0.7279], ["Pr", 0.2042, 0.694, 0.6759], ["O", 0.8073, 0.1339, 0.9621], ["O", 0.4164, 0.0051, 0.8514], ["O", 0.1923, 0.8607, 0.6408], ["Al", 0.2924, 0.402, 0.668], ["O", 0.0951, 0.3193, 0.8488], ["O", 0.6533, 0.8216, 0.6395], ["O", 0.1346, 0.9465, 0.7895], ["O", 0.81, 0.1544, 0.6448], ["O", 0.355, 0.6894, 0.9602], ["O", 0.6593, 0.5347, 0.7101], ["O", 0.9698, 0.9954, 0.64], ["O", 0.223, 0.4019, 0.7813], ["Al", 0.7258, 0.9242, 0.8244], ["O", 0.8017, 0.0972, 0.8379], ["O", 0.2929, 0.281, 0.6928], ["O", 0.2459, 0.5013, 0.6898], ["O", 0.317, 0.9553, 0.9117], ["O", 0.2018, 0.8547, 0.963], ["Al", 0.3532, 0.0035, 0.651], ["O", 0.6478, 0.8167, 0.9619], ["Pr", 0.9753, 0.323, 0.6738], ["Al", 0.891, 0.639, 0.7777], ["Al", 0.5579, 0.9524, 0.7725], ["O", 0.6302, 0.8068, 0.8528], ["O", 0.0055, 0.5236, 0.646], ["Al", 0.9714, 0.9338, 0.7884], ["Pr", 0.117, 0.0142, 0.6787], ["O", 0.4929, 0.7672, 0.6855], ["O", 0.612, 0.8632, 0.7952], ["O", 0.9869, 0.0937, 0.7744], ["O", 0.8801, 0.9132, 0.8198], ["O", 0.6665, 0.2347, 0.6968], ["O", 0.9878, 0.4857, 0.959], ["Al", 0.3542, 0.9943, 0.9483], ["Pr", 0.1391, 0.6723, 0.9311], ["O", 0.9878, 0.4153, 0.7629], ["Pr", 0.2386, 0.2473, 0.7493], ["Pr", 0.8386, 0.8391, 0.9316], ["O", 0.3925, 0.3119, 0.8141], ["O", 0.6455, 0.5683, 0.839]]}, "structure_after_r2scan": {"lattice_angstrom": [[9.567, 5.524, 0.0], [-9.567, 5.524, 0.0], [0.0, 0.0, 46.516]], "sites_fractional": [["Ga", 0.997, 0.5027, 0.6061], ["Ga", 0.1648, 0.8339, 0.6014], ["Ga", 0.9962, 0.0012, 0.6016], ["Ga", 0.1622, 0.3325, 0.6041], ["Ga", 0.3267, 0.6674, 0.5998], ["Ga", 0.3314, 0.1659, 0.6025], ["Ga", 0.4923, 0.4997, 0.605], ["Ga", 0.6616, 0.8341, 0.5993], ["Ga", 0.505, 0.0037, 0.6014], ["Ga", 0.6657, 0.3406, 0.6067], ["Ga", 0.8296, 0.67, 0.6031], ["Ga", 0.8289, 0.1662, 0.6062], ["N", 0.159, 0.6649, 0.5887], ["N", 0.3347, 0.0012, 0.5885], ["N", 0.1649, 0.1673, 0.5896], ["N", 0.3288, 0.4981, 0.5892], ["N", 0.4969, 0.835, 0.5875], ["N", 0.4969, 0.3367, 0.5908], ["N", 0.6591, 0.6631, 0.5894], ["N", 0.829, 0.0024, 0.5887], ["N", 0.6685, 0.1752, 0.5904], ["N", 0.8326, 0.5041, 0.5907], ["N", 0.9979, 0.8344, 0.5889], ["N", 0.9959, 0.3345, 0.5913], ["Ga", 0.1643, 0.6656, 0.5471], ["Ga", 0.3338, 0.0003, 0.547], ["Ga", 0.1668, 0.1672, 0.5475], ["Ga", 0.333, 0.4987, 0.5474], ["Ga", 0.4995, 0.834, 0.5462], ["Ga", 0.5004, 0.3343, 0.5482], ["Ga", 0.6653, 0.6649, 0.5473], ["Ga", 0.8332, 0.0017, 0.5471], ["Ga", 0.6681, 0.169, 0.5482], ["Ga", 0.8336, 0.5001, 0.5484], ["Ga", 0.9995, 0.8332, 0.5471], ["Ga", 0.9991, 0.3337, 0.5487], ["N", 0.0, 0.5, 0.5336], ["N", 0.1667, 0.8333, 0.5336], ["N", 0.0, 0.0, 0.5336], ["N", 0.1667, 0.3333, 0.5336], ["N", 0.3333, 0.6667, 0.5336], ["N", 0.3333, 0.1667, 0.5336], ["N", 0.5, 0.5, 0.5336], ["N", 0.6667, 0.8333, 0.5336], ["N", 0.5, 0.0, 0.5336], ["N", 0.6667, 0.3333, 0.5336], ["N", 0.8333, 0.6667, 0.5336], ["N", 0.8333, 0.1667, 0.5336], ["Ga", 0.0, 0.5, 0.4915], ["Ga", 0.1667, 0.8333, 0.4915], ["Ga", 0.0, 0.0, 0.4915], ["Ga", 0.1667, 0.3333, 0.4915], ["Ga", 0.3333, 0.6667, 0.4915], ["Ga", 0.3333, 0.1667, 0.4915], ["Ga", 0.5, 0.5, 0.4915], ["Ga", 0.6667, 0.8333, 0.4915], ["Ga", 0.5, 0.0, 0.4915], ["Ga", 0.6667, 0.3333, 0.4915], ["Ga", 0.8333, 0.6667, 0.4915], ["Ga", 0.8333, 0.1667, 0.4915], ["N", 0.1667, 0.6667, 0.4778], ["N", 0.3333, 1.0, 0.4778], ["N", 0.1667, 0.1667, 0.4778], ["N", 0.3333, 0.5, 0.4778], ["N", 0.5, 0.8333, 0.4778], ["N", 0.5, 0.3333, 0.4778], ["N", 0.6667, 0.6667, 0.4778], ["N", 0.8333, 1.0, 0.4778], ["N", 0.6667, 0.1667, 0.4778], ["N", 0.8333, 0.5, 0.4778], ["N", 0.0, 0.8333, 0.4778], ["N", 1.0, 0.3333, 0.4778], ["Ga", 0.1667, 0.6667, 0.4357], ["Ga", 0.3333, 1.0, 0.4357], ["Ga", 0.1667, 0.1667, 0.4357], ["Ga", 0.3333, 0.5, 0.4357], ["Ga", 0.5, 0.8333, 0.4357], ["Ga", 0.5, 0.3333, 0.4357], ["Ga", 0.6667, 0.6667, 0.4357], ["Ga", 0.8333, 1.0, 0.4357], ["Ga", 0.6667, 0.1667, 0.4357], ["Ga", 0.8333, 0.5, 0.4357], ["Ga", 0.0, 0.8333, 0.4357], ["Ga", 1.0, 0.3333, 0.4357], ["N", 0.0, 0.5, 0.4219], ["N", 0.1667, 0.8333, 0.4219], ["N", 0.0, 0.0, 0.4219], ["N", 0.1667, 0.3333, 0.4219], ["N", 0.3333, 0.6667, 0.4219], ["N", 0.3333, 0.1667, 0.4219], ["N", 0.5, 0.5, 0.4219], ["N", 0.6667, 0.8333, 0.4219], ["N", 0.5, 0.0, 0.4219], ["N", 0.6667, 0.3333, 0.4219], ["N", 0.8333, 0.6667, 0.4219], ["N", 0.8333, 0.1667, 0.4219], ["Ga", 0.0, 0.5, 0.3798], ["Ga", 0.1667, 0.8333, 0.3798], ["Ga", 0.0, 0.0, 0.3798], ["Ga", 0.1667, 0.3333, 0.3798], ["Ga", 0.3333, 0.6667, 0.3798], ["Ga", 0.3333, 0.1667, 0.3798], ["Ga", 0.5, 0.5, 0.3798], ["Ga", 0.6667, 0.8333, 0.3798], ["Ga", 0.5, 0.0, 0.3798], ["Ga", 0.6667, 0.3333, 0.3798], ["Ga", 0.8333, 0.6667, 0.3798], ["Ga", 0.8333, 0.1667, 0.3798], ["N", 0.1667, 0.6667, 0.3661], ["N", 0.3333, 1.0, 0.3661], ["N", 0.1667, 0.1667, 0.3661], ["N", 0.3333, 0.5, 0.3661], ["N", 0.5, 0.8333, 0.3661], ["N", 0.5, 0.3333, 0.3661], ["N", 0.6667, 0.6667, 0.3661], ["N", 0.8333, 1.0, 0.3661], ["N", 0.6667, 0.1667, 0.3661], ["N", 0.8333, 0.5, 0.3661], ["N", 0.0, 0.8333, 0.3661], ["N", 1.0, 0.3333, 0.3661], ["H", 0.3333, 1.0, 0.3442], ["H", 0.1667, 0.1667, 0.3442], ["H", 0.3333, 0.5, 0.3442], ["H", 0.5, 0.8333, 0.3442], ["H", 0.6667, 0.6667, 0.3442], ["H", 0.6667, 0.1667, 0.3442], ["H", 0.8333, 0.5, 0.3442], ["H", 0.0, 0.8333, 0.3442], ["H", 1.0, 0.3333, 0.3442], ["Ga", 0.0015, 0.4961, 0.9983], ["Ga", 0.169, 0.8323, 0.0017], ["Ga", 0.0064, 0.9989, 0.9991], ["Ga", 0.1717, 0.3333, 0.9975], ["Ga", 0.3369, 0.6667, 0.9993], ["Ga", 0.3378, 0.1638, 0.0003], ["Ga", 0.505, 0.498, 0.9971], ["Ga", 0.6711, 0.8307, 0.0007], ["Ga", 0.5027, 0.9992, 0.002], ["Ga", 0.6687, 0.3321, 0.0077], ["Ga", 0.8328, 0.6653, 0.9978], ["Ga", 0.8332, 0.1603, 0.0003], ["N", 0.168, 0.6625, 0.0133], ["N", 0.3371, 0.9991, 0.0152], ["N", 0.1727, 0.1679, 0.0131], ["N", 0.3377, 0.4999, 0.0123], ["N", 0.5036, 0.8331, 0.0142], ["N", 0.5013, 0.3319, 0.0142], ["N", 0.6669, 0.6627, 0.0137], ["N", 0.8381, 0.9966, 0.014], ["N", 0.6677, 0.1648, 0.0151], ["N", 0.837, 0.4997, 0.0133], ["N", 0.0006, 0.8295, 0.0137], ["N", 0.0027, 0.3306, 0.0128], ["Ga", 0.1671, 0.6658, 0.0553], ["Ga", 0.3336, 0.0001, 0.0564], ["Ga", 0.1668, 0.1671, 0.0551], ["Ga", 0.3338, 0.4997, 0.0546], ["Ga", 0.5003, 0.8325, 0.0559], ["Ga", 0.4981, 0.3337, 0.0563], ["Ga", 0.6664, 0.6657, 0.0552], ["Ga", 0.8343, 0.9991, 0.0556], ["Ga", 0.6669, 0.1649, 0.057], ["Ga", 0.8363, 0.5028, 0.056], ["Ga", 0.9995, 0.833, 0.0553], ["Ga", 0.0013, 0.3333, 0.0548], ["N", 0.0, 0.5, 0.0696], ["N", 0.1667, 0.8333, 0.0696], ["N", 0.0, 0.0, 0.0696], ["N", 0.1667, 0.3333, 0.0696], ["N", 0.3333, 0.6667, 0.0696], ["N", 0.3333, 0.1667, 0.0696], ["N", 0.5, 0.5, 0.0696], ["N", 0.6667, 0.8333, 0.0696], ["N", 0.5, 0.0, 0.0696], ["N", 0.6667, 0.3333, 0.0696], ["N", 0.8333, 0.6667, 0.0696], ["N", 0.8333, 0.1667, 0.0696], ["Ga", 0.0, 0.5, 0.1117], ["Ga", 0.1667, 0.8333, 0.1117], ["Ga", 0.0, 0.0, 0.1117], ["Ga", 0.1667, 0.3333, 0.1117], ["Ga", 0.3333, 0.6667, 0.1117], ["Ga", 0.3333, 0.1667, 0.1117], ["Ga", 0.5, 0.5, 0.1117], ["Ga", 0.6667, 0.8333, 0.1117], ["Ga", 0.5, 0.0, 0.1117], ["Ga", 0.6667, 0.3333, 0.1117], ["Ga", 0.8333, 0.6667, 0.1117], ["Ga", 0.8333, 0.1667, 0.1117], ["N", 0.1667, 0.6667, 0.1254], ["N", 0.3333, 1.0, 0.1254], ["N", 0.1667, 0.1667, 0.1254], ["N", 0.3333, 0.5, 0.1254], ["N", 0.5, 0.8333, 0.1254], ["N", 0.5, 0.3333, 0.1254], ["N", 0.6667, 0.6667, 0.1254], ["N", 0.8333, 1.0, 0.1254], ["N", 0.6667, 0.1667, 0.1254], ["N", 0.8333, 0.5, 0.1254], ["N", 0.0, 0.8333, 0.1254], ["N", 1.0, 0.3333, 0.1254], ["Ga", 0.1667, 0.6667, 0.1675], ["Ga", 0.3333, 1.0, 0.1675], ["Ga", 0.1667, 0.1667, 0.1675], ["Ga", 0.3333, 0.5, 0.1675], ["Ga", 0.5, 0.8333, 0.1675], ["Ga", 0.5, 0.3333, 0.1675], ["Ga", 0.6667, 0.6667, 0.1675], ["Ga", 0.8333, 1.0, 0.1675], ["Ga", 0.6667, 0.1667, 0.1675], ["Ga", 0.8333, 0.5, 0.1675], ["Ga", 0.0, 0.8333, 0.1675], ["Ga", 1.0, 0.3333, 0.1675], ["N", 0.0, 0.5, 0.1813], ["N", 0.1667, 0.8333, 0.1813], ["N", 0.0, 0.0, 0.1813], ["N", 0.1667, 0.3333, 0.1813], ["N", 0.3333, 0.6667, 0.1813], ["N", 0.3333, 0.1667, 0.1813], ["N", 0.5, 0.5, 0.1813], ["N", 0.6667, 0.8333, 0.1813], ["N", 0.5, 0.0, 0.1813], ["N", 0.6667, 0.3333, 0.1813], ["N", 0.8333, 0.6667, 0.1813], ["N", 0.8333, 0.1667, 0.1813], ["Ga", 0.0, 0.5, 0.2233], ["Ga", 0.1667, 0.8333, 0.2233], ["Ga", 0.0, 0.0, 0.2233], ["Ga", 0.1667, 0.3333, 0.2233], ["Ga", 0.3333, 0.6667, 0.2233], ["Ga", 0.3333, 0.1667, 0.2233], ["Ga", 0.5, 0.5, 0.2233], ["Ga", 0.6667, 0.8333, 0.2233], ["Ga", 0.5, 0.0, 0.2233], ["Ga", 0.6667, 0.3333, 0.2233], ["Ga", 0.8333, 0.6667, 0.2233], ["Ga", 0.8333, 0.1667, 0.2233], ["N", 0.1667, 0.6667, 0.2371], ["N", 0.3333, 1.0, 0.2371], ["N", 0.1667, 0.1667, 0.2371], ["N", 0.3333, 0.5, 0.2371], ["N", 0.5, 0.8333, 0.2371], ["N", 0.5, 0.3333, 0.2371], ["N", 0.6667, 0.6667, 0.2371], ["N", 0.8333, 1.0, 0.2371], ["N", 0.6667, 0.1667, 0.2371], ["N", 0.8333, 0.5, 0.2371], ["N", 0.0, 0.8333, 0.2371], ["N", 1.0, 0.3333, 0.2371], ["H", 0.3333, 1.0, 0.259], ["H", 0.1667, 0.1667, 0.259], ["H", 0.3333, 0.5, 0.259], ["H", 0.5, 0.8333, 0.259], ["H", 0.6667, 0.6667, 0.259], ["H", 0.6667, 0.1667, 0.259], ["H", 0.8333, 0.5, 0.259], ["H", 0.0, 0.8333, 0.259], ["H", 1.0, 0.3333, 0.259], ["O", 0.4952, 0.9869, 0.961], ["O", 0.8987, 0.8302, 0.7702], ["Pr", 0.7447, 0.486, 0.9188], ["Al", 0.4821, 0.6891, 0.6543], ["O", 0.0439, 0.7755, 0.6929], ["O", 0.9723, 0.7208, 0.9125], ["Pr", 0.78, 0.2944, 0.7414], ["Pr", 0.4215, 0.7885, 0.8658], ["Pr", 0.4541, 0.5807, 0.8068], ["Al", 0.7678, 0.5229, 0.8335], ["Al", 0.624, 0.5024, 0.7412], ["O", 0.1405, 0.8271, 0.8605], ["Pr", 0.8409, 0.5649, 0.6774], ["O", 0.3412, 0.9971, 0.6891], ["O", 0.7692, 0.5159, 0.7573], ["O", 0.6401, 0.625, 0.8993], ["O", 0.9722, 0.0931, 0.9097], ["O", 0.5462, 0.5842, 0.7564], ["O", 0.8288, 0.3365, 0.9033], ["O", 0.8766, 0.8323, 0.8737], ["O", 0.8162, 0.6578, 0.9594], ["Pr", 0.4283, 0.5629, 0.9262], ["O", 0.56, 0.3061, 0.8937], ["O", 0.8493, 0.5634, 0.8671], ["Al", 0.2825, 0.9886, 0.8751], ["Al", 0.0677, 0.5812, 0.7408], ["Al", 0.6955, 0.7116, 0.8653], ["O", 0.5138, 0.8165, 0.9116], ["O", 0.2362, 0.7054, 0.7282], ["O", 0.6668, 0.3803, 0.6448], ["O", 0.1029, 0.0359, 0.7264], ["O", 0.3354, 0.1403, 0.6421], ["O", 0.3573, 0.1458, 0.9611], ["Pr", 0.4573, 0.1784, 0.7971], ["Pr", 0.1807, 0.7815, 0.8108], ["Al", 0.8102, 0.8473, 0.6541], ["O", 0.1586, 0.3224, 0.6437], ["O", 0.3349, 0.6769, 0.6385], ["O", 0.2243, 0.5945, 0.8922], ["Pr", 0.8527, 0.9682, 0.7371], ["Pr", 0.5051, 0.2698, 0.6818], ["Al", 0.2295, 0.4627, 0.8722], ["O", 0.8816, 0.1715, 0.7152], ["O", 0.4571, 0.5156, 0.6478], ["O", 0.9103, 0.6285, 0.8105], ["O", 0.6547, 0.3401, 0.83], ["O", 0.6494, 0.1512, 0.777], ["O", 0.4027, 0.5554, 0.8585], ["Pr", 0.9546, 0.2798, 0.9332], ["Pr", 0.4376, 0.3569, 0.8623], ["O", 0.3876, 0.9257, 0.7772], ["O", 0.2655, 0.3651, 0.8982], ["Pr", 0.0135, 0.1017, 0.8624], ["O", 0.8141, 0.8898, 0.6899], ["O", 0.1763, 0.3341, 0.9577], ["O", 0.2355, 0.1183, 0.8746], ["O", 0.5979, 0.9211, 0.7369], ["Pr", 0.6806, 0.213, 0.8668], ["Pr", 0.239, 0.928, 0.7398], ["O", 0.5052, 0.4704, 0.9587], ["Al", 0.5214, 0.8518, 0.9478], ["O", 0.5055, 0.0043, 0.6415], ["O", 0.0607, 0.7127, 0.7618], ["O", 0.8198, 0.7015, 0.6422], ["Pr", 0.0689, 0.341, 0.7983], ["Pr", 0.6537, 0.0143, 0.6827], ["Al", 0.969, 0.7386, 0.8754], ["O", 0.4306, 0.2307, 0.7483], ["O", 0.3022, 0.6742, 0.8205], ["O", 0.023, 0.001, 0.9602], ["O", 0.9775, 0.4982, 0.7081], ["Pr", 0.2035, 0.1717, 0.9298], ["Pr", 0.4234, 0.6732, 0.7311], ["Pr", 0.1969, 0.6897, 0.6771], ["O", 0.7962, 0.1429, 0.9627], ["O", 0.4255, 0.0135, 0.853], ["O", 0.1916, 0.8514, 0.6408], ["Al", 0.2963, 0.4018, 0.6683], ["O", 0.1139, 0.3428, 0.8475], ["O", 0.6477, 0.8194, 0.6401], ["O", 0.1843, 0.9948, 0.7915], ["O", 0.8204, 0.1553, 0.6456], ["O", 0.3612, 0.693, 0.9593], ["O", 0.6312, 0.4879, 0.7049], ["O", 0.9659, 0.9857, 0.6405], ["O", 0.2657, 0.4605, 0.7708], ["Al", 0.746, 0.9527, 0.8243], ["O", 0.8027, 0.1134, 0.842], ["O", 0.2917, 0.2722, 0.691], ["O", 0.2477, 0.4937, 0.6922], ["O", 0.3079, 0.9556, 0.9113], ["O", 0.2042, 0.8512, 0.9632], ["Al", 0.3505, 0.9928, 0.6512], ["O", 0.6559, 0.8266, 0.9609], ["Pr", 0.984, 0.3222, 0.676], ["Al", 0.8944, 0.6701, 0.7751], ["Al", 0.5658, 0.9694, 0.772], ["O", 0.6393, 0.8224, 0.8502], ["O", 0.0, 0.5157, 0.6466], ["Al", 0.0185, 0.9828, 0.7906], ["Pr", 0.1141, 0.0034, 0.6781], ["O", 0.4804, 0.7664, 0.6864], ["O", 0.6383, 0.893, 0.7939], ["O", 0.0333, 0.1379, 0.7737], ["O", 0.9147, 0.9662, 0.8203], ["O", 0.673, 0.2243, 0.6974], ["O", 0.9972, 0.4936, 0.9587], ["Al", 0.3495, 0.9949, 0.9476], ["Pr", 0.1409, 0.6781, 0.9296], ["O", 0.9954, 0.439, 0.7644], ["Pr", 0.2469, 0.2696, 0.7425], ["Pr", 0.8457, 0.8463, 0.9302], ["O", 0.3902, 0.3383, 0.8123], ["O", 0.6513, 0.5885, 0.8367]]}, "definitions": "The barrier for holes is the channel's valence edge less the insulator's, and that for electrons is the insulator's conduction edge less the channel's. By our own rule, the glass's valence edge passes over one filled level for every 20 anions, which in oxides usually puts it 0.2 to 0.7 eV under the highest, and with nitrogen can put it further. Its conduction edge passes over up to as many empty levels that are spread over fewer than ten atoms.", "run_times": ["r²SCAN and HSE06 on the channel's crystal in our DFT code (4 atoms): 11 s on 16 vCPUs (Intel Xeon).", "melt, quench and vibrations of the glass with PET-MAD, 6 runs (100 atoms): 1,958 to 5,308 s each on 4 vCPUs (AMD EPYC).", "r²SCAN relaxation of the glass in our DFT code, 6 runs (100 atoms): 185 to 759 s each on 16 vCPUs (AMD EPYC, Intel Xeon).", "levels of the glass in our DFT code, once with HSE06 and twice with dielectric-dependent PBE0, 6 runs (100 atoms): 222 to 476 s each on 16 vCPUs (AMD EPYC, Intel Xeon).", "melt and quench of the insulator on the channel with PET-MAD, 10 runs (282 atoms): 1,151 to 1,733 s each on 16 vCPUs (AMD EPYC).", "r²SCAN relaxation of the stack in our DFT code, 10 runs (372 atoms): 466 to 1,408 s each on 16 vCPUs (AMD EPYC, Intel Xeon)."]}